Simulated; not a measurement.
{"formula": "MgSb2S4", "space_group": "C2/m", "property": "spin–orbit splittings at the band edges", "method": {"name": "r²SCAN with spin–orbit coupling", "program": "dft", "known_error": "In our tests on 11 semiconductors with no atom heavier than tellurium, r²SCAN's split-off energies were typically 5% under the measured ones (in Carrier and Wei, arXiv:cond-mat/0403409), while its gaps are usually too narrow, and its spin splittings have had only one test against measurement (Sakano et al., arXiv:1205.3005)."}, "notes": ["The bands, and so the gap, were made self-consistent with spin–orbit coupling, with no atom moved.", "The crystal has an inversion, which with time reversal keeps every level twofold, so no band's spins are split.", "Coordinates of k are in the reciprocal axes of the conventional cell.", "The remaining notes are on the crystal's structure and ground state.", "The gap in r²SCAN+rVV10 is typically 20 to 30% too narrow, by our tests."], "values": {"r²SCAN_gap_without_the_coupling_eV": 1.54, "r²SCAN_gap_with_the_coupling_eV": 1.51, "valence_top_at": "zone-boundary point k = (0, 0, 0.5)", "conduction_bottom_at": "zone-boundary point k = (1, 0, 0)", "valence_spin_splitting_meV": 0, "valence_spin_splitting_coefficient_α_eV_Å": 0, "conduction_spin_splitting_meV": 0, "conduction_spin_splitting_coefficient_α_eV_Å": 0}, "structure": {"cell": {"a": 12.53, "b": 3.787, "c": 8.035, "beta": 108.56}, "sites": [["Mg", "2a", 0, 0, 0], ["Sb", "4i", 0.2471, 0, 0.7596], ["S", "4i", 0.1374, 0, 0.3163], ["S", "4i", 0.377, 0, 0.0636]], "relaxed_in": "r²SCAN+rVV10", "starting_structure": "a guess, made by putting other elements into another crystal's structure, and relaxing or resizing it with learned potentials"}, "ground_state": {"method": "r²SCAN+rVV10", "program": "dft", "energy_above_hull_meV_per_atom": 9, "magnetic_order": "none"}, "notes_on_the_results": {"notes": ["Without the coupling, neither edge is a threefold level that lies clear of the other bands, so no split-off energy is given."]}, "run_times": {"this_property": ["r²SCAN single point, 2 runs (7 atoms): 6 s (60 k-points) and 9 s (225 k-points) on 4 vCPUs (AMD EPYC).", "r²SCAN single point with band energies, 2 runs (7 atoms, 60 k-points): 6 s (bands at 21 k-points) and 19 s (bands at 88 k-points) on 4 vCPUs.", "r²SCAN+SOC single point with band energies (7 atoms, 60 k-points, with a search for the band edges over many further k-points): 9 s on 16 vCPUs (AMD EPYC).", "Together these used 5.1 vCPU-minutes."]}}